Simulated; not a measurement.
{"formula": "ZnGa2S4", "space_group": "I-4", "property": "the gap in a hybrid whose exact exchange follows the crystal's screening at every distance", "method": {"name": "a range-separated dielectric-dependent hybrid, starting from the crystal as relaxed in r²SCAN", "program": "dft", "run_in": "DD-RSH-CAM with spin–orbit coupling", "in_general": "DD-RSH-CAM (Chen et al., 2018, Phys. Rev. Materials 2, 073803) has full exact exchange at short range, and at long range a share 1/ε∞, by r²SCAN. Elements beyond Ni bring spin–orbit coupling, except beside some lanthanides. Zero-point motion is omitted. On 37 semiconductors without O or Cu, at measured cells, its mean error was 0.16 eV, and plain HSE06's 0.22. Many oxides' gaps are 0.5 to 1 eV too wide. The DFT code gives the permittivity, the screening and the levels. Our own scripts fit the range, and find the band edges, taking levels between the k-mesh's points from a like hybrid of shorter range."}, "notes": ["The DFT code calculated the crystal as relaxed in r²SCAN, with no atom moved, and made its orbitals self-consistent in the dielectric-dependent hybrid DD-RSH-CAM. Here its share of exact exchange falls from 100% at short range to 18.2% at long range, and the rest is PBE's. The share is half way down when two electrons are 0.38 Å apart."], "values": {"band_gap_by_DD-RSH-CAM_in_eV": 4.12, "excess_of_the_least_direct_gap_over_the_band_gap_by_DD-RSH-CAM_in_eV": 0, "electronic_permittivity_by_r²SCAN": 5.51, "inverse_range_of_the_screening_in_Å⁻¹": 1.27}, "structure": {"cell": {"a": 5.311, "c": 10.399}, "sites": [["Zn", "2a", 0, 0, 0], ["Ga", "2b", 0, 0, 0.5], ["Ga", "2c", 0, 0.5, 0.25], ["S", "8g", 0.241, 0.2503, 0.6301]], "relaxed_in": "r²SCAN", "starting_structure": "a calculated one from the Materials Project"}, "notes_on_the_results": {"notes": ["The share at long range is the inverse of the electronic permittivity, which by perturbation theory in r²SCAN is 5.51, the mean of the principal values 5.47, 5.47 and 5.58.", "The inverse range, μ = 1.27 Å⁻¹, is fitted to the screening, as calculated at 630 wavevectors in the random-phase approximation on r²SCAN's bands.", "Band gap in DD-RSH-CAM, with spin–orbit coupling: 4.12 eV, direct, at Γ. Without the coupling the band gap is 4.15 eV."]}, "run_times": {"this_calculation": ["r²SCAN DFPT permittivity and Born charges with their ground state (7 atoms, 5×5×5 k-mesh, further k-points of its own for the field's response): 11 s on 16 vCPUs (AMD EPYC).", "RPA@r²SCAN dielectric matrix at one q-point with its ground state (7 atoms, 4 k-points, 1,316 empty bands, 150 eV screening cutoff): 50 s on 16 vCPUs (Intel Xeon).", "DD-RSH-CAM single point (7 atoms, 75 k-points): 25 s on 16 vCPUs (Intel Xeon).", "DD-RSH-CAM's screened stand-in single point with band energies (7 atoms, 75 k-points, bands at 5 k-points): 86 s on 16 vCPUs (AMD EPYC).", "r²SCAN+SOC single point with band energies (7 atoms, 36 k-points, with a search for the band edges over many further k-points): 15 s on 4 vCPUs (Intel Xeon 6975P-C).", "DD-RSH-CAM+SOC single point (7 atoms, 75 k-points): 1.8 min on 16 vCPUs (AMD EPYC).", "Together these used 76 vCPU-minutes."]}}